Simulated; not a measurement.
{"material": "PtGe on InAlAs₂(001)", "family": "semiconductors under one contact", "design": {"semiconductor": "InAlAs2", "face": "(001)", "contact": "PtGe"}, "name": "PtGe on InAlAs₂(001)", "semiconductor": "InAlAs2", "semiconductor_face": "(001)", "contact": "PtGe", "contact_structure": "MnP type", "contact_space_group": "Pnma", "spin": "none, so any magnetic order is left out", "terminating_element": null, "segregated_element": null, "method": "Periodic cells of alternating semiconductor and contact, each with two interfaces and its own orientation of the contact, which takes the strain. The learned potential PET-MAD chose each cell's endings and arrangement. Our DFT code then relaxed all but the semiconductor's middle in r²SCAN (PAW, 480 eV). A barrier joins r²SCAN's Fermi level to the bulk's HSE06 band edges through the electrostatic potential in that middle, with spin–orbit coupling in the valence edge. It and the interface energy are means of the cell's two interfaces. The interface energy is against the bulk semiconductor and the strained contact, whose strain energy is the learned potential's, at the chemical potentials given, which are in the middle of any range that is left free, and against the pure element for any added atoms. That with no reservoir has each cell at the potentials that favour it least, of those that the two crystals allow with the difference between the two mixed elements held as given. A relaxation has settled once its forces are under 0.12 eV/Å and the next step promises under 0.03 eV, or once they are under 0.35 eV/Å and two steps have gained under 0.03 eV.", "check_against_measurements": {"summary": "The calculated electron barriers were compared with 84 published values, for cleanly laid metals and a few silicides on 16 semiconductors, and their difference between two semiconductors under one contact was 0.42 eV off (root mean square), or 0.38 eV without two partly finished cases. Diamond, SiC, GaN and ZnO were then set aside, as their barriers had been 0.6 to 1.2 eV off in separate checks of changing the contact, and on the other eleven it was 0.30 eV off, against 0.58 eV for predicting none, with barriers that were 0.16 eV too low on average, and nearly 0.4 eV on ZnS, ZnTe and CdTe. The difference between two contacts on one III–V crystal was worse than predicting none, and so was that between two nitrides or other such compounds on Si or Ge. On Ge, counting a later comparison, six of the seven contacts that were calculated under 0.35 eV measure 0.49 to 0.60. The ordered alloys, InAs, GaSb, AlSb, AlP, BP, BAs, BeTe, CdSe, the polar faces of CdS, compound contacts on any of these but Si and Ge, hole barriers, interface energies and the effect of changing the face are unchecked.", "properties": {"electron barrier": {"bar": "missed, with an error in a change of 0.42 eV, against a bar of 0.40 and 1.50 for predicting no change, once two partly finished cases are counted", "least_change_taken_as_resolved": "0.45 eV"}}, "failed": {"a barrier's change between two contacts on one III–V crystal": "an error in a change of 0.22 eV, against a bar of 0.40 and 0.17 for predicting no change", "a barrier's change between two nitrides or other such compounds on Si or Ge": "an error in a change of 0.36 eV, against a bar of 0.40 and 0.26 for predicting no change"}}, "notes": ["arsenic's chemical potential is against its layers as r²SCAN relaxed them, which lie much further apart than in grey arsenic", "every interface is clean and at 0 K; the search lets the outer 3 to 4 Å of each crystal mix, which for a reactive metal can take up most or all of the contact, as that may be only 11 Å thick", "the search is short and can miss the lowest arrangement, and the barriers have no image lowering or band bending", "the k-mesh is shifted to leave out the zone's centre, so states at a band's very edge aren't sampled; a negative barrier means that the Fermi level lies in the band, and its size is rough", "VASP supplied the band edges' small steps from the k-mesh to the true extrema, and the spin–orbit shift", "the two mixed elements' chemical potentials differ as the energies of formation of InAs and AlAs do, or as nearly as the contact allows", "InAlAs₂ is an ordered crystal, which stands for the alloy with equal parts"], "caution": "Some of these results are doubtful; see the notes after them.", "electron_barrier_eV": 0.62, "hole_barrier_eV": 0.74, "hse06_band_gap_eV": 1.36, "interface_energy_J_per_m2": 0.73, "interface_energy_with_no_reservoir_J_per_m2": 1.24, "values_are": "means over the cells", "cells_without_a_result": 0, "barrier_standard_error_eV": 0.11, "barrier_standard_error_is": "from these cells' scatter", "chemical_potentials_against_the_elements_eV": {"In": -0.37, "Al": -0.85, "As": -0.37, "Pt": -0.47, "Ge": -0.47}, "cells": [{"contact_face": "(001)", "contact_strains_percent": [0.1, -3.4], "area_angstrom2": 103.6, "formula": "Al26As42Ge50In24Pt61", "electron_barrier_eV": 0.67, "hole_barrier_eV": 0.69, "interface_energy_J_per_m2": 0.59, "rough_electron_barriers_at_the_semiconductors_upper_and_lower_faces_from_the_field_in_its_middle_eV": [0.6, 0.75], "depth_of_the_deepest_atom_whose_bonding_differs_from_the_bulks_angstrom": 4.5, "k_mesh": [4, 2, 1], "largest_force_eV_per_angstrom": 0.065, "relaxation_settled": true, "thickest_mixed_layer_angstrom": 1.9, "contact_atoms": 111, "contact_atoms_over_3.6_angstrom_from_the_semiconductors": 75, "structure_from_the_learned_potential": {"lattice_angstrom": [[4.156, 8.311, 0.0], [-8.311, 8.311, 0.0], [-1.054, 5.114, 40.184]], "species": ["Pt", "Pt", "Pt", "Pt", "Pt", "Ge", "Ge", "Ge", "Ge", "Ge", "Ge", "Ge", "Ge", "Ge", "Ge", "Pt", "Pt", "Pt", "Pt", "Pt", "Pt", "Pt", "Pt", "Pt", "Pt", "Al", "Al", "In", "In", "In", "In", "In", "In", "As", "As", "As", "As", "As", "As", "Al", "Al", "Al", "Al", "Al", "Al", "As", "As", "As", "As", "As", "As", "In", "In", "In", "In", "In", "In", "As", "As", "As", "As", "As", "As", "Al", "Al", "Al", "Al", "Al", "Al", "As", "As", "As", "As", "As", "As", "In", "In", "In", "In", "In", "In", "As", "As", "As", "As", "As", "As", "Al", "Al", "Al", "Al", "Al", "Al", "As", "As", "As", "As", "As", "As", "In", "In", "In", "In", "In", "In", "As", "As", "As", "As", "As", "As", "Pt", "Al", "Pt", "Al", "Al", "Al", "Al", "Al", "Pt", "Pt", "Pt", "Pt", "Pt", "Pt", "Pt", "Pt", "Pt", "Ge", "Ge", "Ge", "Ge", "Ge", "Ge", "Ge", "Ge", "Ge", "Ge", "Pt", "Pt", "Pt", "Pt", "Pt", "Pt", "Pt", "Pt", "Pt", "Pt", "Ge", "Ge", "Ge", "Ge", "Ge", "Ge", "Ge", "Ge", "Ge", "Ge", "Pt", "Pt", "Pt", "Pt", "Pt", "Pt", "Pt", "Pt", "Pt", "Pt", "Ge", "Ge", "Ge", "Ge", "Ge", "Ge", "Ge", "Ge", "Ge", "Ge", "Pt", "Pt", "Pt", "Pt", "Pt", "Pt", "Pt", "Pt", "Pt", "Pt", "Ge", "Ge", "Ge", "Ge", "Ge", "Ge", "Ge", "Ge", "Ge", "Ge", "Pt", "Pt", "Pt", "Pt", "Pt"], "cartesian_positions_angstrom": [[-1.284, 9.021, -15.208], [-3.664, 14.127, -15.189], [-4.723, 7.37, -15.157], [-2.161, 2.481, -15.098], [1.27, 4.082, -15.082], [-2.271, 6.697, -14.442], [0.264, 1.7, -14.314], [1.09, 8.578, -14.286], [-1.275, 13.192, -14.349], [-4.632, 11.851, -14.249], [-5.31, 8.996, -13.223], [0.482, 5.637, -13.198], [-4.494, 15.199, -13.12], [-1.686, 9.871, -12.935], [-2.803, 3.2, -12.735], [-6.134, 6.53, -12.529], [-3.219, 7.899, -12.456], [-0.24, 3.246, -12.442], [-1.842, 5.462, -12.341], [-5.697, 13.018, -12.17], [-7.51, 8.923, -12.123], [1.68, 7.589, -12.116], [-3.896, 10.765, -12.125], [-1.213, 12.229, -12.022], [0.121, 9.909, -11.199], [-3.407, 13.219, -11.217], [-4.012, 5.85, -11.173], [-0.947, 7.493, -10.831], [2.742, 9.72, -10.648], [-6.444, 10.954, -10.538], [-6.299, 7.594, -9.996], [2.034, 6.127, -9.88], [-2.023, 10.863, -9.768], [-4.007, 14.392, -8.644], [-4.15, 6.331, -8.74], [-4.325, 10.393, -8.672], [0.328, 10.39, -8.619], [0.056, 2.096, -8.554], [-0.193, 6.267, -8.544], [-0.078, 12.529, -7.365], [-4.054, 8.341, -7.298], [-4.214, 12.386, -7.192], [0.119, -0.026, -7.257], [-0.179, 4.156, -7.23], [0.076, 8.34, -7.223], [-2.105, 12.453, -5.914], [-6.131, 8.295, -5.911], [-6.338, 12.48, -5.922], [2.175, 8.298, -5.913], [-2.219, 4.171, -5.89], [-2.018, 8.328, -5.901], [-2.078, 10.389, -4.298], [-6.233, 6.233, -4.298], [-6.233, 10.389, -4.298], [2.078, 6.233, -4.298], [2.078, 10.389, -4.298], [-2.078, 6.233, -4.298], [0.0, 10.389, -2.695], [-4.156, 6.233, -2.695], [-4.156, 10.389, -2.695], [-4.156, 14.545, -2.695], [0.0, 2.078, -2.695], [0.0, 6.233, -2.695], [0.0, 12.467, -1.348], [-4.156, 8.311, -1.348], [-4.156, 12.467, -1.348], [0.0, 0.0, -1.348], [0.0, 4.156, -1.348], [0.0, 8.311, -1.348], [-2.078, 12.467, 0.0], [-6.233, 8.311, 0.0], [-6.233, 12.467, 0.0], [2.078, 8.311, 0.0], [-2.078, 4.156, 0.0], [-2.078, 8.311, 0.0], [-2.078, 10.389, 1.603], [-6.233, 6.233, 1.603], [-6.233, 10.389, 1.603], [2.078, 6.233, 1.603], [2.078, 10.389, 1.603], [-2.078, 6.233, 1.603], [0.0, 10.389, 3.206], [-4.156, 6.233, 3.206], [-4.156, 10.389, 3.206], [-4.156, 14.545, 3.206], [0.0, 2.078, 3.206], [0.0, 6.233, 3.206], [0.0, 12.467, 4.554], [-4.156, 8.311, 4.554], [-4.156, 12.467, 4.554], [0.0, 0.0, 4.554], [0.0, 4.156, 4.554], [0.0, 8.311, 4.554], [-2.061, 12.399, 5.894], [-6.224, 8.453, 5.892], [-6.274, 12.407, 5.894], [2.073, 8.42, 5.982], [-2.059, 3.988, 5.956], [-2.072, 8.34, 5.869], [-2.202, 6.174, 7.28], [-2.07, 14.601, 7.285], [1.951, 6.23, 7.38], [-2.058, 10.342, 7.587], [-6.21, 10.45, 7.686], [-1.852, 2.053, 7.869], [-4.183, 14.221, 8.741], [-4.101, 10.181, 9.247], [-0.01, 10.522, 9.296], [-4.498, 6.251, 9.282], [0.244, 6.255, 9.5], [0.265, 2.053, 9.639], [-2.126, 6.785, 9.748], [-3.445, 12.408, 10.287], [-0.866, 12.613, 10.685], [-0.516, 8.41, 10.808], [-5.158, 7.994, 10.877], [-4.608, 15.121, 10.912], [0.562, 4.286, 10.979], [0.904, 11.115, 11.671], [-7.437, 8.773, 11.696], [-4.407, 10.193, 11.867], [1.344, 6.847, 11.823], [-2.122, 5.088, 12.027], [-1.427, 10.373, 12.139], [-5.309, 12.862, 12.087], [-2.592, 14.252, 12.242], [-2.842, 7.901, 12.234], [-0.876, 2.666, 12.388], [-4.305, 5.897, 12.692], [-6.596, 10.842, 12.869], [2.563, 8.672, 12.929], [-0.754, 6.879, 13.159], [-3.086, 11.985, 13.152], [-7.248, 7.684, 13.989], [1.937, 5.786, 14.078], [-3.993, 9.148, 14.144], [-1.552, 4.187, 14.259], [-0.495, 10.619, 14.324], [1.885, 10.104, 15.018], [-1.601, 8.436, 15.011], [-3.976, 13.48, 14.998], [-4.931, 6.721, 14.969], [0.985, 3.488, 15.024], [-2.78, 10.951, 15.62], [3.102, 7.629, 15.404], [-3.653, 4.221, 15.678], [-6.059, 9.272, 15.6], [-0.264, 5.964, 15.547], [0.657, 8.265, 16.241], [-1.852, 13.247, 16.33], [-0.122, 1.615, 16.306], [-2.747, 6.555, 16.268], [-5.168, 11.618, 16.284], [-2.007, 9.364, 17.387], [-4.508, 14.439, 17.334], [1.368, 11.022, 17.416], [-5.343, 7.716, 17.376], [0.482, 4.424, 17.394], [1.401, 6.745, 18.113], [-1.092, 11.704, 18.172], [-7.739, 8.394, 18.152], [-1.935, 5.074, 18.142], [-4.421, 10.062, 18.146], [0.165, 9.219, 18.704], [-2.363, 14.202, 18.735], [-0.641, 2.592, 18.762], [-3.197, 7.552, 18.719], [-5.633, 12.582, 18.687], [-0.775, 6.919, 19.451], [-3.244, 11.861, 19.478], [2.567, 8.569, 19.482], [-4.093, 5.228, 19.484], [-6.557, 10.225, 19.468], [-0.604, 10.754, 20.561], [-7.271, 7.433, 20.563], [-1.452, 4.127, 20.555], [-3.926, 9.081, 20.56], [1.883, 5.796, 20.521], [-1.498, 8.447, 21.332], [-4.022, 13.41, 21.286], [1.803, 10.094, 21.342], [-4.859, 6.759, 21.318], [0.97, 3.475, 21.259], [-2.769, 10.911, 21.884], [3.031, 7.588, 21.884], [-3.597, 4.27, 21.883], [-6.099, 9.258, 21.858], [-0.279, 5.971, 21.833], [0.649, 8.268, 22.701], [-1.848, 13.21, 22.642], [-0.171, 1.632, 22.625], [-2.711, 6.651, 22.663], [-5.216, 11.622, 22.617], [-2.008, 9.406, 23.781], [-4.517, 14.345, 23.739], [1.361, 11.054, 23.774], [-5.371, 7.735, 23.765], [0.44, 4.499, 23.703], [1.456, 6.748, 24.548], [-1.025, 11.68, 24.502], [-7.805, 8.37, 24.39], [-1.976, 5.077, 24.385], [-4.441, 10.068, 24.336]]}, "structure_relaxed_in_r2scan": {"lattice_angstrom": [[4.156, 8.311, 0.0], [-8.311, 8.311, 0.0], [-1.066, 5.212, 40.12]], "species": ["Pt", "Pt", "Pt", "Pt", "Pt", "Ge", "Ge", "Ge", "Ge", "Ge", "Ge", "Ge", "Ge", "Ge", "Ge", "Pt", "Pt", "Pt", "Pt", "Pt", "Pt", "Pt", "Pt", "Pt", "Pt", "Al", "Al", "In", "In", "In", "In", "In", "In", "As", "As", "As", "As", "As", "As", "Al", "Al", "Al", "Al", "Al", "Al", "As", "As", "As", "As", "As", "As", "In", "In", "In", "In", "In", "In", "As", "As", "As", "As", "As", "As", "Al", "Al", "Al", "Al", "Al", "Al", "As", "As", "As", "As", "As", "As", "In", "In", "In", "In", "In", "In", "As", "As", "As", "As", "As", "As", "Al", "Al", "Al", "Al", "Al", "Al", "As", "As", "As", "As", "As", "As", "In", "In", "In", "In", "In", "In", "As", "As", "As", "As", "As", "As", "Pt", "Al", "Pt", "Al", "Al", "Al", "Al", "Al", "Pt", "Pt", "Pt", "Pt", "Pt", "Pt", "Pt", "Pt", "Pt", "Ge", "Ge", "Ge", "Ge", "Ge", "Ge", "Ge", "Ge", "Ge", "Ge", "Pt", "Pt", "Pt", "Pt", "Pt", "Pt", "Pt", "Pt", "Pt", "Pt", "Ge", "Ge", "Ge", "Ge", "Ge", "Ge", "Ge", "Ge", "Ge", "Ge", "Pt", "Pt", "Pt", "Pt", "Pt", "Pt", "Pt", "Pt", "Pt", "Pt", "Ge", "Ge", "Ge", "Ge", "Ge", "Ge", "Ge", "Ge", "Ge", "Ge", "Pt", "Pt", "Pt", "Pt", "Pt", "Pt", "Pt", "Pt", "Pt", "Pt", "Ge", "Ge", "Ge", "Ge", "Ge", "Ge", "Ge", "Ge", "Ge", "Ge", "Pt", "Pt", "Pt", "Pt", "Pt"], "cartesian_positions_angstrom": [[-1.288, 8.971, -15.166], [-3.708, 14.084, -15.116], [-4.68, 7.337, -15.127], [-2.116, 2.419, -15.092], [1.276, 4.05, -15.067], [-2.221, 6.57, -14.467], [0.305, 1.633, -14.328], [1.115, 8.508, -14.308], [-1.247, 13.115, -14.365], [-4.612, 11.749, -14.296], [-5.285, 8.949, -13.268], [0.514, 5.564, -13.155], [-4.51, 15.255, -13.109], [-1.599, 9.867, -12.915], [-2.719, 3.068, -12.735], [-6.079, 6.494, -12.593], [-3.134, 7.856, -12.564], [-0.186, 3.188, -12.45], [-1.832, 5.358, -12.334], [-5.639, 12.917, -12.191], [-7.446, 8.892, -12.116], [1.64, 7.566, -12.111], [-3.83, 10.672, -12.18], [-1.029, 12.221, -12.042], [0.165, 9.9, -11.127], [-3.312, 13.091, -11.46], [-3.988, 5.946, -11.184], [-0.938, 7.475, -10.879], [2.814, 9.661, -10.651], [-6.408, 10.877, -10.48], [-6.415, 7.451, -10.015], [2.066, 6.058, -9.93], [-2.037, 10.945, -9.793], [-4.094, 14.519, -8.504], [-4.182, 6.344, -8.754], [-4.311, 10.427, -8.654], [0.29, 10.398, -8.604], [0.038, 2.106, -8.527], [-0.182, 6.259, -8.583], [-0.093, 12.544, -7.372], [-4.078, 8.351, -7.308], [-4.208, 12.434, -7.185], [0.058, 0.028, -7.181], [-0.195, 4.168, -7.231], [0.043, 8.329, -7.237], [-2.102, 12.459, -5.901], [-6.145, 8.307, -5.897], [-6.346, 12.482, -5.92], [2.114, 8.314, -5.88], [-2.236, 4.176, -5.888], [-2.044, 8.325, -5.905], [-2.078, 10.389, -4.298], [-6.233, 6.233, -4.298], [-6.233, 10.389, -4.298], [2.078, 6.233, -4.298], [2.078, 10.389, -4.298], [-2.078, 6.233, -4.298], [0.0, 10.389, -2.695], [-4.156, 6.233, -2.695], [-4.156, 10.389, -2.695], [-4.156, 14.545, -2.695], [0.0, 2.078, -2.695], [0.0, 6.233, -2.695], [0.0, 12.467, -1.348], [-4.156, 8.311, -1.348], [-4.156, 12.467, -1.348], [0.0, 0.0, -1.348], [0.0, 4.156, -1.348], [0.0, 8.311, -1.348], [-2.078, 12.467, 0.0], [-6.233, 8.311, 0.0], [-6.233, 12.467, 0.0], [2.078, 8.311, 0.0], [-2.078, 4.156, 0.0], [-2.078, 8.311, 0.0], [-2.078, 10.389, 1.603], [-6.233, 6.233, 1.603], [-6.233, 10.389, 1.603], [2.078, 6.233, 1.603], [2.078, 10.389, 1.603], [-2.078, 6.233, 1.603], [0.0, 10.389, 3.206], [-4.156, 6.233, 3.206], [-4.156, 10.389, 3.206], [-4.156, 14.545, 3.206], [0.0, 2.078, 3.206], [0.0, 6.233, 3.206], [0.0, 12.467, 4.554], [-4.156, 8.311, 4.554], [-4.156, 12.467, 4.554], [0.0, 0.0, 4.554], [0.0, 4.156, 4.554], [0.0, 8.311, 4.554], [-2.064, 12.374, 5.904], [-6.225, 8.415, 5.879], [-6.271, 12.4, 5.886], [2.072, 8.392, 5.99], [-2.058, 3.99, 5.956], [-2.075, 8.338, 5.873], [-2.23, 6.171, 7.302], [-2.09, 14.574, 7.312], [1.913, 6.199, 7.419], [-2.034, 10.318, 7.622], [-6.236, 10.418, 7.649], [-1.848, 2.038, 7.866], [-4.213, 14.176, 8.756], [-4.121, 10.138, 9.205], [0.013, 10.494, 9.328], [-4.544, 6.24, 9.316], [0.225, 6.23, 9.548], [0.28, 2.03, 9.57], [-2.14, 6.759, 9.782], [-3.502, 12.354, 10.307], [-0.923, 12.585, 10.721], [-0.506, 8.416, 10.803], [-5.142, 8.112, 10.786], [-4.591, 15.121, 10.915], [0.495, 4.197, 10.963], [0.936, 11.144, 11.698], [-7.452, 8.766, 11.668], [-4.35, 10.251, 11.871], [1.363, 6.899, 11.818], [-2.106, 5.098, 12.019], [-1.412, 10.352, 12.194], [-5.401, 12.868, 12.081], [-2.637, 14.242, 12.325], [-2.865, 7.916, 12.26], [-0.858, 2.676, 12.564], [-4.318, 5.892, 12.618], [-6.585, 10.787, 12.842], [2.572, 8.683, 12.977], [-0.746, 6.909, 13.15], [-3.079, 11.971, 13.182], [-7.254, 7.698, 14.004], [1.936, 5.819, 14.082], [-3.979, 9.164, 14.149], [-1.532, 4.256, 14.293], [-0.493, 10.677, 14.364], [1.878, 10.098, 15.018], [-1.571, 8.441, 14.993], [-3.988, 13.497, 14.944], [-4.904, 6.721, 14.89], [1.024, 3.464, 14.979], [-2.783, 10.944, 15.635], [3.11, 7.627, 15.48], [-3.59, 4.256, 15.697], [-6.04, 9.253, 15.612], [-0.174, 5.97, 15.584], [0.642, 8.33, 16.253], [-1.844, 13.285, 16.285], [-0.129, 1.667, 16.298], [-2.743, 6.619, 16.258], [-5.169, 11.659, 16.269], [-1.985, 9.364, 17.387], [-4.459, 14.402, 17.327], [1.392, 11.035, 17.428], [-5.296, 7.694, 17.364], [0.517, 4.404, 17.385], [1.439, 6.812, 18.022], [-1.094, 11.756, 18.092], [-7.724, 8.442, 18.081], [-1.9, 5.147, 18.074], [-4.44, 10.1, 18.082], [0.161, 9.274, 18.76], [-2.353, 14.26, 18.752], [-0.65, 2.64, 18.814], [-3.172, 7.617, 18.765], [-5.644, 12.626, 18.714], [-0.711, 6.906, 19.415], [-3.227, 11.854, 19.431], [2.601, 8.555, 19.447], [-4.058, 5.22, 19.44], [-6.542, 10.203, 19.45], [-0.617, 10.815, 20.531], [-7.28, 7.469, 20.529], [-1.472, 4.196, 20.534], [-3.96, 9.138, 20.536], [1.878, 5.841, 20.488], [-1.488, 8.438, 21.21], [-4.01, 13.394, 21.182], [1.824, 10.089, 21.238], [-4.84, 6.74, 21.222], [0.984, 3.454, 21.186], [-2.751, 10.903, 21.87], [3.047, 7.578, 21.873], [-3.603, 4.26, 21.896], [-6.111, 9.222, 21.874], [-0.254, 5.968, 21.834], [0.627, 8.349, 22.623], [-1.883, 13.274, 22.591], [-0.206, 1.705, 22.583], [-2.72, 6.707, 22.59], [-5.223, 11.665, 22.561], [-1.987, 9.406, 23.712], [-4.509, 14.36, 23.688], [1.358, 11.086, 23.736], [-5.353, 7.734, 23.739], [0.476, 4.475, 23.658], [1.428, 6.816, 24.402], [-1.057, 11.739, 24.405], [-7.813, 8.438, 24.296], [-1.953, 5.143, 24.286], [-4.448, 10.096, 24.244]]}}, {"contact_face": "(100)", "contact_strains_percent": [5.5, -4.0], "area_angstrom2": 69.1, "formula": "Al20As32Ge24In17Pt30", "electron_barrier_eV": 0.31, "hole_barrier_eV": 1.05, "interface_energy_J_per_m2": 0.78, "rough_electron_barriers_at_the_semiconductors_upper_and_lower_faces_from_the_field_in_its_middle_eV": [0.55, 0.06], "k_mesh": [4, 2, 1], "largest_force_eV_per_angstrom": 0.084, "relaxation_settled": true, "thickest_mixed_layer_angstrom": 1.0, "contact_atoms": 54, "contact_atoms_over_3.6_angstrom_from_the_semiconductors": 31, "structure_from_the_learned_potential": {"lattice_angstrom": [[4.156, 4.156, 0.0], [-8.311, 8.311, 0.0], [-2.639, -0.436, 38.034]], "species": ["Pt", "Pt", "Pt", "Pt", "Pt", "Pt", "Ge", "Ge", "Ge", "Ge", "Ge", "Ge", "Pt", "Pt", "Pt", "Pt", "Pt", "Al", "Al", "Al", "Al", "Pt", "As", "As", "As", "As", "In", "In", "In", "In", "As", "As", "As", "As", "Al", "Al", "Al", "Al", "As", "As", "As", "As", "In", "In", "In", "In", "As", "As", "As", "As", "Al", "Al", "Al", "Al", "As", "As", "As", "As", "In", "In", "In", "In", "As", "As", "As", "As", "Al", "Al", "Al", "Al", "As", "As", "As", "As", "In", "In", "In", "In", "As", "As", "As", "As", "Al", "Al", "Al", "In", "Al", "Pt", "Pt", "Pt", "Pt", "Pt", "Pt", "Ge", "Ge", "Ge", "Ge", "Ge", "Ge", "Pt", "Pt", "Pt", "Pt", "Pt", "Pt", "Ge", "Ge", "Ge", "Ge", "Ge", "Ge", "Pt", "Pt", "Pt", "Pt", "Pt", "Pt", "Ge", "Ge", "Ge", "Ge", "Ge", "Ge"], "cartesian_positions_angstrom": [[-5.337, 7.546, -17.274], [0.207, 2.023, -17.291], [-2.559, 4.775, -17.237], [0.413, 5.02, -17.283], [-2.347, 7.734, -17.149], [-5.186, 10.528, -17.155], [2.631, 4.521, -16.312], [-2.943, 10.054, -16.247], [-0.117, 7.33, -16.159], [-0.874, 3.936, -15.468], [-3.654, 6.703, -15.277], [-6.382, 9.609, -15.213], [-5.956, 7.202, -14.478], [-0.451, 1.613, -14.47], [0.682, 5.705, -14.379], [-2.124, 8.516, -14.318], [-3.133, 4.477, -14.319], [-4.199, 11.653, -13.798], [-1.482, 6.274, -13.518], [-4.37, 8.736, -13.183], [-0.002, 3.619, -12.99], [2.152, 2.21, -12.803], [2.233, 4.818, -12.609], [-6.568, 8.046, -12.087], [-2.18, 4.194, -11.943], [-2.344, 8.338, -11.814], [-2.083, 6.207, -10.244], [2.075, 6.21, -10.266], [2.103, 2.197, -10.208], [-6.142, 6.253, -10.183], [0.0, 6.226, -8.655], [0.004, 2.082, -8.641], [-4.128, 10.402, -8.62], [-4.105, 6.242, -8.582], [0.009, 8.303, -7.25], [-4.153, 8.334, -7.238], [0.002, 0.003, -7.248], [-0.006, 4.158, -7.259], [-2.068, 8.31, -5.916], [-6.233, 8.315, -5.913], [2.074, 4.157, -5.923], [-2.074, 4.153, -5.916], [-2.078, 6.233, -4.298], [-6.233, 6.233, -4.298], [2.078, 2.078, -4.298], [2.078, 6.233, -4.298], [0.0, 6.233, -2.695], [-4.156, 6.233, -2.695], [-4.156, 10.389, -2.695], [0.0, 2.078, -2.695], [0.0, 8.311, -1.348], [-4.156, 8.311, -1.348], [0.0, 0.0, -1.348], [0.0, 4.156, -1.348], [-2.078, 8.311, 0.0], [-6.233, 8.311, 0.0], [2.078, 4.156, 0.0], [-2.078, 4.156, 0.0], [-2.078, 6.233, 1.603], [-6.233, 6.233, 1.603], [2.078, 2.078, 1.603], [2.078, 6.233, 1.603], [0.0, 6.233, 3.206], [-4.156, 6.233, 3.206], [-4.156, 10.389, 3.206], [0.0, 2.078, 3.206], [0.0, 8.311, 4.554], [-4.156, 8.311, 4.554], [0.0, 0.0, 4.554], [0.0, 4.156, 4.554], [-2.106, 8.403, 5.882], [-6.242, 8.325, 5.971], [2.096, 4.095, 5.943], [-2.062, 4.158, 5.849], [-2.088, 6.283, 7.367], [-2.054, 2.084, 7.432], [-2.096, 10.418, 7.612], [2.05, 2.057, 7.644], [0.004, 6.31, 8.94], [-4.049, 5.848, 9.086], [-0.086, 2.138, 9.252], [-4.223, 10.082, 9.423], [-3.502, 7.844, 10.382], [-0.324, 4.367, 10.342], [0.357, 7.829, 10.91], [-6.171, 6.335, 11.027], [3.166, 4.926, 11.128], [-4.642, 10.999, 11.867], [-1.976, 5.109, 12.092], [0.725, 2.527, 12.085], [-1.782, 8.088, 12.183], [0.98, 5.383, 12.182], [-4.755, 8.027, 12.486], [-7.128, 8.528, 12.921], [-1.541, 2.896, 13.016], [-4.172, 5.62, 13.151], [2.182, 3.504, 13.873], [-0.653, 6.299, 13.928], [-3.314, 9.067, 14.122], [-3.787, 11.341, 14.904], [-1.027, 8.508, 15.048], [1.735, 5.741, 15.003], [0.572, 1.773, 15.018], [-2.203, 4.555, 15.059], [-4.982, 7.315, 15.219], [-5.527, 9.664, 16.005], [0.036, 4.084, 15.984], [-2.733, 6.858, 16.067], [3.328, 4.948, 16.834], [0.552, 7.711, 16.878], [-2.29, 10.517, 16.939], [-4.608, 11.04, 17.857], [0.958, 5.488, 17.848], [-1.807, 8.286, 17.903], [0.756, 2.523, 17.952], [-2.022, 5.295, 17.943], [-4.799, 8.086, 18.015], [-7.038, 8.51, 18.947], [-1.465, 2.946, 18.9], [-4.236, 5.743, 18.959], [2.156, 3.496, 19.783], [-0.592, 6.286, 19.751], [-3.378, 9.045, 19.803]]}, "structure_relaxed_in_r2scan": {"lattice_angstrom": [[4.156, 4.156, 0.0], [-8.311, 8.311, 0.0], [-2.709, -0.402, 37.932]], "species": ["Pt", "Pt", "Pt", "Pt", "Pt", "Pt", "Ge", "Ge", "Ge", "Ge", "Ge", "Ge", "Pt", "Pt", "Pt", "Pt", "Pt", "Al", "Al", "Al", "Al", "Pt", "As", "As", "As", "As", "In", "In", "In", "In", "As", "As", "As", "As", "Al", "Al", "Al", "Al", "As", "As", "As", "As", "In", "In", "In", "In", "As", "As", "As", "As", "Al", "Al", "Al", "Al", "As", "As", "As", "As", "In", "In", "In", "In", "As", "As", "As", "As", "Al", "Al", "Al", "Al", "As", "As", "As", "As", "In", "In", "In", "In", "As", "As", "As", "As", "Al", "Al", "Al", "In", "Al", "Pt", "Pt", "Pt", "Pt", "Pt", "Pt", "Ge", "Ge", "Ge", "Ge", "Ge", "Ge", "Pt", "Pt", "Pt", "Pt", "Pt", "Pt", "Ge", "Ge", "Ge", "Ge", "Ge", "Ge", "Pt", "Pt", "Pt", "Pt", "Pt", "Pt", "Ge", "Ge", "Ge", "Ge", "Ge", "Ge"], "cartesian_positions_angstrom": [[-5.324, 7.54, -17.208], [0.2, 2.014, -17.238], [-2.564, 4.768, -17.191], [0.411, 5.001, -17.269], [-2.349, 7.734, -17.111], [-5.172, 10.507, -17.092], [2.636, 4.503, -16.27], [-2.921, 10.043, -16.189], [-0.113, 7.284, -16.138], [-0.862, 3.907, -15.467], [-3.635, 6.673, -15.283], [-6.4, 9.581, -15.206], [-5.915, 7.205, -14.442], [-0.462, 1.586, -14.397], [0.694, 5.724, -14.311], [-2.111, 8.508, -14.247], [-3.137, 4.463, -14.325], [-4.184, 11.586, -13.821], [-1.49, 6.248, -13.534], [-4.392, 8.764, -13.169], [-0.023, 3.632, -12.992], [2.123, 2.265, -12.784], [2.237, 4.834, -12.583], [-6.616, 8.069, -12.078], [-2.202, 4.253, -11.95], [-2.397, 8.376, -11.766], [-2.104, 6.256, -10.235], [2.072, 6.268, -10.298], [2.123, 2.128, -10.191], [-6.119, 6.299, -10.209], [0.003, 6.218, -8.659], [-0.011, 2.077, -8.643], [-4.096, 10.394, -8.612], [-4.115, 6.232, -8.557], [0.008, 8.284, -7.261], [-4.15, 8.325, -7.242], [-0.008, 0.001, -7.26], [-0.006, 4.15, -7.272], [-2.068, 8.31, -5.908], [-6.238, 8.317, -5.913], [2.069, 4.156, -5.918], [-2.075, 4.152, -5.912], [-2.078, 6.233, -4.298], [-6.233, 6.233, -4.298], [2.078, 2.078, -4.298], [2.078, 6.233, -4.298], [0.0, 6.233, -2.695], [-4.156, 6.233, -2.695], [-4.156, 10.389, -2.695], [0.0, 2.078, -2.695], [0.0, 8.311, -1.348], [-4.156, 8.311, -1.348], [0.0, 0.0, -1.348], [0.0, 4.156, -1.348], [-2.078, 8.311, 0.0], [-6.233, 8.311, 0.0], [2.078, 4.156, 0.0], [-2.078, 4.156, 0.0], [-2.078, 6.233, 1.603], [-6.233, 6.233, 1.603], [2.078, 2.078, 1.603], [2.078, 6.233, 1.603], [0.0, 6.233, 3.206], [-4.156, 6.233, 3.206], [-4.156, 10.389, 3.206], [0.0, 2.078, 3.206], [0.0, 8.311, 4.554], [-4.156, 8.311, 4.554], [0.0, 0.0, 4.554], [0.0, 4.156, 4.554], [-2.095, 8.391, 5.87], [-6.244, 8.355, 5.943], [2.089, 4.116, 5.936], [-2.055, 4.159, 5.854], [-1.98, 6.283, 7.387], [-2.052, 2.095, 7.471], [-2.128, 10.438, 7.562], [2.025, 2.079, 7.65], [0.046, 6.356, 9.021], [-4.05, 5.977, 8.965], [-0.087, 2.14, 9.288], [-4.201, 10.113, 9.322], [-3.577, 7.932, 10.363], [-0.369, 4.377, 10.387], [0.288, 8.23, 10.693], [-6.19, 6.366, 11.012], [3.182, 4.879, 11.167], [-4.661, 10.921, 11.831], [-2.0, 5.006, 12.156], [0.716, 2.408, 12.137], [-1.794, 8.107, 12.09], [0.996, 5.191, 12.272], [-4.766, 7.989, 12.495], [-7.141, 8.445, 12.967], [-1.575, 2.798, 13.026], [-4.18, 5.63, 13.198], [2.173, 3.484, 13.877], [-0.684, 6.331, 13.876], [-3.375, 9.116, 14.109], [-3.851, 11.398, 14.952], [-1.115, 8.537, 15.022], [1.662, 5.757, 15.021], [0.478, 1.813, 15.025], [-2.294, 4.629, 15.038], [-5.078, 7.391, 15.227], [-5.59, 9.703, 16.057], [-0.056, 4.091, 16.018], [-2.82, 6.886, 16.07], [3.352, 4.853, 16.834], [0.568, 7.605, 16.794], [-2.251, 10.391, 16.903], [-4.506, 10.935, 17.899], [1.039, 5.399, 17.823], [-1.708, 8.157, 17.884], [0.846, 2.418, 17.926], [-1.934, 5.17, 17.842], [-4.707, 7.944, 17.99], [-6.949, 8.469, 18.944], [-1.39, 2.892, 18.881], [-4.153, 5.656, 18.928], [2.132, 3.523, 19.717], [-0.636, 6.293, 19.648], [-3.404, 9.075, 19.728]]}}, {"contact_face": "(010)", "contact_strains_percent": [1.8, -4.0], "area_angstrom2": 69.1, "formula": "Al16As32Ge27In21Pt28", "electron_barrier_eV": 0.83, "hole_barrier_eV": 0.53, "interface_energy_J_per_m2": 0.78, "rough_electron_barriers_at_the_semiconductors_upper_and_lower_faces_from_the_field_in_its_middle_eV": [0.77, 0.89], "k_mesh": [4, 4, 1], "largest_force_eV_per_angstrom": 0.063, "relaxation_settled": true, "thickest_mixed_layer_angstrom": 0.0, "contact_atoms": 55, "contact_atoms_over_3.6_angstrom_from_the_semiconductors": 36, "structure_from_the_learned_potential": {"lattice_angstrom": [[8.311, 0.0, 0.0], [0.0, 8.311, 0.0], [0.318, -3.95, 39.007]], "species": ["Pt", "Pt", "Ge", "Ge", "Ge", "Ge", "Pt", "Pt", "Pt", "Pt", "Pt", "Pt", "Ge", "Ge", "Ge", "Ge", "In", "In", "In", "In", "As", "As", "As", "As", "Al", "Al", "Al", "Al", "As", "As", "As", "As", "In", "In", "In", "In", "As", "As", "As", "As", "Al", "Al", "Al", "Al", "As", "As", "As", "As", "In", "In", "In", "In", "As", "As", "As", "As", "Al", "Al", "Al", "Al", "As", "As", "As", "As", "In", "In", "In", "In", "As", "As", "As", "As", "Al", "Al", "Al", "Al", "As", "As", "As", "As", "In", "In", "In", "In", "In", "Ge", "Ge", "Ge", "Pt", "Pt", "Pt", "Pt", "Pt", "Ge", "Pt", "Ge", "Ge", "Pt", "Ge", "Pt", "Pt", "Pt", "Ge", "Ge", "Ge", "Ge", "Pt", "Pt", "Pt", "Pt", "Ge", "Ge", "Ge", "Ge", "Pt", "Pt", "Pt", "Pt", "Ge", "Ge", "Ge", "Ge", "Pt", "Pt"], "cartesian_positions_angstrom": [[6.308, 0.074, -14.189], [2.152, 4.232, -14.189], [1.287, 1.817, -14.14], [5.442, 5.971, -14.143], [6.136, 2.552, -14.042], [1.98, 6.709, -14.045], [3.753, 1.658, -13.942], [7.909, 5.814, -13.943], [7.898, 1.831, -12.412], [3.742, 5.987, -12.414], [2.018, 0.052, -12.156], [6.174, 4.208, -12.156], [7.849, 7.641, -12.118], [3.694, 3.486, -12.117], [4.615, 0.092, -12.065], [0.459, 4.249, -12.066], [1.973, 6.276, -10.292], [6.129, 2.121, -10.292], [2.055, 2.016, -10.3], [6.211, 6.172, -10.3], [4.12, 6.243, -8.639], [-0.035, 2.088, -8.639], [4.122, 2.078, -8.571], [-0.033, 6.233, -8.571], [0.002, 0.022, -7.263], [0.003, 4.143, -7.253], [4.159, 8.299, -7.253], [4.158, 4.178, -7.263], [6.238, -0.001, -5.906], [6.233, 4.157, -5.907], [2.078, 0.001, -5.907], [2.082, 4.154, -5.905], [6.233, 6.233, -4.298], [6.233, 2.078, -4.298], [2.078, 6.233, -4.298], [2.078, 2.078, -4.298], [0.0, 6.233, -2.695], [0.0, 2.078, -2.695], [4.156, 6.233, -2.695], [4.156, 2.078, -2.695], [0.0, 0.0, -1.348], [0.0, 4.156, -1.348], [4.156, 8.311, -1.348], [4.156, 4.156, -1.348], [6.233, 0.0, 0.0], [6.233, 4.156, 0.0], [2.078, 0.0, 0.0], [2.078, 4.156, 0.0], [6.233, 6.233, 1.603], [6.233, 2.078, 1.603], [2.078, 6.233, 1.603], [2.078, 2.078, 1.603], [0.0, 6.233, 3.206], [0.0, 2.078, 3.206], [4.156, 6.233, 3.206], [4.156, 2.078, 3.206], [0.0, 0.0, 4.554], [0.0, 4.156, 4.554], [4.156, 8.311, 4.554], [4.156, 4.156, 4.554], [6.232, -0.009, 5.906], [6.233, 4.147, 5.903], [2.078, -0.008, 5.902], [2.078, 4.158, 5.899], [2.08, 2.078, 7.497], [6.228, 6.222, 7.513], [2.073, 6.23, 7.515], [6.228, 2.071, 7.512], [0.008, 2.076, 9.107], [4.146, 2.072, 9.12], [8.306, 6.217, 9.126], [4.151, 6.214, 9.128], [0.018, 8.31, 10.45], [4.154, 8.3, 10.461], [-0.002, 4.136, 10.481], [4.132, 4.138, 10.493], [6.249, 0.077, 11.79], [2.082, 8.299, 11.813], [6.219, 4.172, 11.821], [2.059, 4.125, 11.864], [6.378, 6.358, 13.432], [2.019, 6.257, 13.517], [6.18, 2.119, 13.543], [2.114, 2.04, 13.557], [4.836, 4.576, 15.203], [8.101, 3.544, 15.29], [4.043, 7.68, 15.305], [0.655, 0.355, 15.364], [8.238, 6.194, 15.383], [4.077, 1.935, 15.403], [2.16, 4.364, 15.592], [6.454, 0.259, 15.653], [2.471, 0.252, 17.192], [1.573, 6.164, 17.28], [6.712, 4.421, 17.251], [5.748, 2.061, 17.278], [2.344, 2.725, 17.366], [8.227, 1.848, 17.434], [6.466, 6.884, 17.411], [4.039, 6.053, 17.494], [2.475, 4.42, 19.342], [6.631, 0.278, 19.351], [4.204, 7.717, 19.31], [0.054, 3.529, 19.281], [0.816, 0.134, 19.156], [4.972, 4.318, 19.15], [4.076, 1.888, 19.124], [8.239, 6.034, 19.155], [4.047, 6.039, 21.252], [8.199, 1.88, 21.252], [2.312, 2.781, 21.19], [6.474, 6.933, 21.192], [5.723, 2.036, 21.067], [1.574, 6.185, 21.075], [2.459, 0.309, 21.011], [6.616, 4.456, 21.01], [2.471, 4.43, 23.127], [6.627, 0.271, 23.13], [4.201, 7.689, 23.105], [0.043, 3.532, 23.101], [0.806, 0.14, 22.976], [4.961, 4.296, 22.976], [4.07, 1.868, 22.909], [8.227, 6.023, 22.913]]}, "structure_relaxed_in_r2scan": {"lattice_angstrom": [[8.311, 0.0, 0.0], [0.0, 8.311, 0.0], [0.3, -3.971, 38.958]], "species": ["Pt", "Pt", "Ge", "Ge", "Ge", "Ge", "Pt", "Pt", "Pt", "Pt", "Pt", "Pt", "Ge", "Ge", "Ge", "Ge", "In", "In", "In", "In", "As", "As", "As", "As", "Al", "Al", "Al", "Al", "As", "As", "As", "As", "In", "In", "In", "In", "As", "As", "As", "As", "Al", "Al", "Al", "Al", "As", "As", "As", "As", "In", "In", "In", "In", "As", "As", "As", "As", "Al", "Al", "Al", "Al", "As", "As", "As", "As", "In", "In", "In", "In", "As", "As", "As", "As", "Al", "Al", "Al", "Al", "As", "As", "As", "As", "In", "In", "In", "In", "In", "Ge", "Ge", "Ge", "Pt", "Pt", "Pt", "Pt", "Pt", "Ge", "Pt", "Ge", "Ge", "Pt", "Ge", "Pt", "Pt", "Pt", "Ge", "Ge", "Ge", "Ge", "Pt", "Pt", "Pt", "Pt", "Ge", "Ge", "Ge", "Ge", "Pt", "Pt", "Pt", "Pt", "Ge", "Ge", "Ge", "Ge", "Pt", "Pt"], "cartesian_positions_angstrom": [[6.349, 0.086, -14.158], [2.2, 4.246, -14.156], [1.33, 1.838, -14.141], [5.481, 5.991, -14.142], [6.171, 2.549, -14.052], [2.014, 6.707, -14.062], [3.782, 1.675, -13.972], [7.934, 5.837, -13.976], [7.973, 1.841, -12.408], [3.816, 5.997, -12.406], [2.057, 0.043, -12.187], [6.208, 4.2, -12.185], [7.862, 7.641, -12.114], [3.7, 3.487, -12.114], [4.631, 0.124, -12.051], [0.472, 4.284, -12.058], [1.944, 6.305, -10.298], [6.103, 2.149, -10.298], [2.047, 2.019, -10.324], [6.205, 6.179, -10.324], [4.104, 6.225, -8.662], [-0.051, 2.066, -8.66], [4.1, 2.066, -8.581], [-0.056, 6.219, -8.578], [-0.023, 0.009, -7.262], [-0.019, 4.13, -7.256], [4.137, 8.288, -7.258], [4.131, 4.167, -7.263], [6.216, -0.005, -5.899], [6.213, 4.156, -5.902], [2.058, 0.001, -5.901], [2.061, 4.15, -5.899], [6.233, 6.233, -4.298], [6.233, 2.078, -4.298], [2.078, 6.233, -4.298], [2.078, 2.078, -4.298], [0.0, 6.233, -2.695], [0.0, 2.078, -2.695], [4.156, 6.233, -2.695], [4.156, 2.078, -2.695], [0.0, 0.0, -1.348], [0.0, 4.156, -1.348], [4.156, 8.311, -1.348], [4.156, 4.156, -1.348], [6.233, 0.0, 0.0], [6.233, 4.156, 0.0], [2.078, 0.0, 0.0], [2.078, 4.156, 0.0], [6.233, 6.233, 1.603], [6.233, 2.078, 1.603], [2.078, 6.233, 1.603], [2.078, 2.078, 1.603], [0.0, 6.233, 3.206], [0.0, 2.078, 3.206], [4.156, 6.233, 3.206], [4.156, 2.078, 3.206], [0.0, 0.0, 4.554], [0.0, 4.156, 4.554], [4.156, 8.311, 4.554], [4.156, 4.156, 4.554], [6.233, -0.006, 5.914], [6.234, 4.146, 5.912], [2.077, -0.003, 5.911], [2.079, 4.164, 5.909], [2.084, 2.083, 7.499], [6.236, 6.222, 7.513], [2.075, 6.236, 7.522], [6.229, 2.07, 7.52], [0.012, 2.083, 9.105], [4.146, 2.076, 9.12], [8.306, 6.229, 9.127], [4.16, 6.223, 9.119], [0.043, 8.323, 10.46], [4.167, 8.302, 10.468], [-0.012, 4.144, 10.481], [4.125, 4.152, 10.484], [6.272, 0.106, 11.803], [2.11, 8.296, 11.846], [6.202, 4.191, 11.839], [2.052, 4.116, 11.856], [6.381, 6.387, 13.445], [1.924, 6.224, 13.507], [6.178, 2.135, 13.561], [2.125, 2.049, 13.58], [4.819, 4.561, 15.237], [8.097, 3.533, 15.33], [4.128, 7.677, 15.344], [0.688, 0.37, 15.384], [8.22, 6.184, 15.428], [4.114, 1.894, 15.412], [2.156, 4.367, 15.635], [6.509, 0.25, 15.701], [2.486, 0.238, 17.219], [1.572, 6.163, 17.313], [6.648, 4.429, 17.272], [5.751, 2.052, 17.318], [2.338, 2.702, 17.367], [8.219, 1.852, 17.444], [6.464, 6.876, 17.433], [4.03, 6.044, 17.496], [2.451, 4.409, 19.325], [6.606, 0.279, 19.336], [4.182, 7.731, 19.286], [0.035, 3.54, 19.262], [0.792, 0.141, 19.165], [4.946, 4.315, 19.178], [4.074, 1.897, 19.145], [8.24, 6.032, 19.166], [4.066, 6.043, 21.207], [8.219, 1.88, 21.212], [2.324, 2.76, 21.156], [6.488, 6.916, 21.159], [5.743, 2.025, 21.072], [1.591, 6.168, 21.078], [2.451, 0.286, 21.019], [6.619, 4.439, 21.032], [2.464, 4.419, 23.069], [6.618, 0.257, 23.082], [4.199, 7.71, 23.053], [0.041, 3.555, 23.048], [0.794, 0.164, 22.984], [4.952, 4.318, 22.978], [4.077, 1.888, 22.896], [8.235, 6.047, 22.906]]}}, {"contact_face": "(001)", "contact_strains_percent": [1.8, -5.1], "area_angstrom2": 103.6, "formula": "Al24As43Ge40In25Pt52", "electron_barrier_eV": 0.68, "hole_barrier_eV": 0.68, "interface_energy_J_per_m2": 0.76, "rough_electron_barriers_at_the_semiconductors_upper_and_lower_faces_from_the_field_in_its_middle_eV": [0.87, 0.49], "depth_of_the_deepest_atom_whose_bonding_differs_from_the_bulks_angstrom": 4.6, "k_mesh": [4, 2, 1], "largest_force_eV_per_angstrom": 0.103, "relaxation_settled": true, "thickest_mixed_layer_angstrom": 1.5, "contact_atoms": 92, "contact_atoms_over_3.6_angstrom_from_the_semiconductors": 60, "structure_from_the_learned_potential": {"lattice_angstrom": [[4.156, 4.156, 0.0], [-12.467, 12.467, 0.0], [-4.457, 0.738, 36.861]], "species": ["Pt", "Pt", "Pt", "Pt", "Pt", "Ge", "Ge", "Ge", "Ge", "Ge", "Ge", "Ge", "Ge", "Ge", "Ge", "Pt", "Pt", "Pt", "Pt", "Pt", "Pt", "Pt", "Pt", "Pt", "Pt", "In", "In", "In", "In", "In", "Pt", "In", "As", "As", "As", "As", "As", "As", "Al", "Al", "Al", "Al", "Al", "Al", "As", "As", "As", "As", "As", "As", "As", "In", "In", "In", "In", "In", "In", "As", "As", "As", "As", "As", "As", "Al", "Al", "Al", "Al", "Al", "Al", "As", "As", "As", "As", "As", "As", "In", "In", "In", "In", "In", "In", "As", "As", "As", "As", "As", "As", "Al", "Al", "Al", "Al", "Al", "Al", "As", "As", "As", "As", "As", "As", "In", "In", "In", "In", "In", "In", "As", "As", "As", "As", "As", "Pt", "Al", "Al", "As", "Al", "In", "Al", "Al", "Al", "Pt", "Pt", "Pt", "Pt", "Pt", "Pt", "Pt", "Pt", "Pt", "Pt", "Ge", "Ge", "Ge", "Ge", "Ge", "Ge", "Ge", "Ge", "Ge", "Ge", "Pt", "Pt", "Pt", "Pt", "Pt", "Pt", "Pt", "Pt", "Pt", "Pt", "Ge", "Ge", "Ge", "Ge", "Ge", "Ge", "Ge", "Ge", "Ge", "Ge", "Pt", "Pt", "Pt", "Pt", "Pt", "Pt", "Pt", "Pt", "Pt", "Pt", "Ge", "Ge", "Ge", "Ge", "Ge", "Ge", "Ge", "Ge", "Ge", "Ge", "Pt", "Pt", "Pt", "Pt", "Pt"], "cartesian_positions_angstrom": [[-6.508, 8.589, -15.062], [-8.902, 11.135, -14.908], [0.97, 1.128, -14.912], [-1.564, 3.819, -14.946], [-3.978, 6.205, -15.112], [0.137, 7.882, -14.204], [-2.376, 10.219, -14.264], [-4.83, 12.738, -14.101], [-7.404, 15.192, -13.986], [2.535, 5.157, -14.043], [-5.235, 9.925, -13.344], [-3.281, 7.02, -12.921], [2.15, 2.182, -13.036], [-0.171, 5.027, -13.007], [-7.503, 12.394, -12.86], [-7.615, 9.913, -12.549], [-0.422, 2.578, -12.64], [-9.976, 12.236, -12.497], [-5.64, 7.582, -12.444], [-2.587, 4.72, -12.169], [-0.946, 7.223, -12.089], [-3.231, 9.325, -12.123], [-5.281, 11.83, -11.762], [1.919, 4.206, -11.727], [-8.189, 14.534, -11.642], [-2.417, 2.537, -10.608], [0.412, 0.599, -10.987], [-9.776, 10.187, -10.715], [-5.1, 5.456, -10.82], [-6.529, 8.981, -10.193], [-3.954, 8.671, -9.491], [-2.013, 6.147, -9.86], [-4.209, 11.1, -9.504], [1.887, 3.349, -9.356], [-8.45, 14.552, -8.958], [0.166, 6.29, -8.473], [-8.265, 10.444, -8.61], [-4.237, 6.186, -8.486], [-4.313, 12.514, -7.38], [-8.364, 12.538, -7.362], [0.065, 8.299, -7.097], [-4.241, 8.34, -7.167], [0.073, -0.068, -7.364], [0.222, 4.146, -7.263], [-0.16, 2.05, -8.707], [-6.309, 12.472, -5.945], [-10.377, 12.468, -5.944], [-2.109, 8.326, -5.884], [-6.357, 8.308, -5.934], [2.222, 4.134, -5.874], [-1.946, 4.161, -5.897], [-6.233, 10.389, -4.298], [-6.233, 14.545, -4.298], [-2.078, 6.233, -4.298], [-6.233, 6.233, -4.298], [2.078, 2.078, -4.298], [2.078, 6.233, -4.298], [-4.156, 10.389, -2.695], [-8.311, 10.389, -2.695], [0.0, 6.233, -2.695], [-4.156, 6.233, -2.695], [-8.311, 14.545, -2.695], [0.0, 2.078, -2.695], [-4.156, 12.467, -1.348], [-8.311, 12.467, -1.348], [0.0, 8.311, -1.348], [-4.156, 8.311, -1.348], [0.0, 0.0, -1.348], [0.0, 4.156, -1.348], [-6.233, 12.467, 0.0], [-10.389, 12.467, 0.0], [-2.078, 8.311, 0.0], [-6.233, 8.311, 0.0], [2.078, 4.156, 0.0], [-2.078, 4.156, 0.0], [-6.233, 10.389, 1.603], [-6.233, 14.545, 1.603], [-2.078, 6.233, 1.603], [-6.233, 6.233, 1.603], [2.078, 2.078, 1.603], [2.078, 6.233, 1.603], [-4.156, 10.389, 3.206], [-8.311, 10.389, 3.206], [0.0, 6.233, 3.206], [-4.156, 6.233, 3.206], [-8.311, 14.545, 3.206], [0.0, 2.078, 3.206], [-4.156, 12.467, 4.554], [-8.311, 12.467, 4.554], [0.0, 8.311, 4.554], [-4.156, 8.311, 4.554], [0.0, 0.0, 4.554], [0.0, 4.156, 4.554], [-6.245, 12.444, 5.928], [-10.362, 12.39, 5.87], [-2.074, 8.3, 5.901], [-6.256, 8.36, 5.891], [2.081, 4.146, 5.923], [-2.083, 4.127, 5.962], [-6.966, 10.393, 7.451], [-2.162, 10.418, 7.422], [-10.132, 14.456, 7.421], [-2.064, 6.248, 7.512], [2.01, 6.194, 7.591], [-10.0, 10.355, 7.568], [0.195, 1.956, 8.912], [-4.209, 6.442, 8.98], [-8.085, 14.683, 9.1], [-0.147, 6.099, 9.394], [-3.956, 10.713, 9.417], [-6.418, 10.419, 10.016], [-4.57, 8.498, 10.237], [0.568, 3.886, 10.33], [-8.964, 10.317, 10.377], [-7.68, 12.646, 10.374], [-2.303, 2.897, 11.004], [0.368, 0.609, 10.977], [-7.238, 8.204, 11.054], [-4.559, 5.643, 11.277], [-2.912, 9.702, 11.81], [-0.719, 7.328, 11.829], [-8.12, 14.877, 11.822], [-5.55, 12.478, 11.898], [2.224, 4.484, 12.038], [-9.786, 12.208, 11.928], [-5.254, 7.823, 12.567], [-0.201, 2.807, 12.605], [-2.509, 5.082, 12.644], [-7.522, 10.208, 12.698], [-10.341, 14.502, 12.797], [-2.743, 7.595, 13.127], [0.002, 5.254, 13.203], [-5.041, 10.351, 13.185], [-7.614, 12.797, 13.253], [-11.416, 11.539, 14.063], [0.175, 8.044, 14.157], [-2.261, 10.511, 14.212], [-8.926, 8.96, 14.264], [-1.425, 1.374, 14.308], [-8.921, 11.496, 14.95], [-3.872, 6.474, 15.01], [-6.329, 9.0, 15.012], [1.129, 1.586, 15.032], [-1.305, 3.93, 15.083], [3.289, 3.594, 15.76], [0.68, 6.121, 15.693], [-1.76, 8.519, 15.677], [-4.265, 11.076, 15.643], [-6.866, 13.641, 15.624], [0.754, 3.594, 16.436], [-1.83, 5.996, 16.415], [-4.293, 8.523, 16.37], [-6.826, 11.064, 16.324], [-9.339, 13.545, 16.379], [0.335, 0.78, 17.414], [-2.131, 3.203, 17.421], [-4.617, 5.66, 17.379], [-7.104, 8.216, 17.346], [-9.683, 10.739, 17.337], [1.962, 4.846, 18.199], [-0.544, 7.306, 18.157], [-2.987, 9.826, 18.068], [-5.522, 12.36, 18.014], [-8.041, 14.834, 18.135], [-0.115, 2.756, 18.892], [-2.613, 5.219, 18.854], [-5.032, 7.724, 18.752], [-7.62, 10.288, 18.706], [-10.11, 12.771, 18.798], [2.406, 2.787, 19.632], [-0.099, 5.274, 19.595], [-2.558, 7.806, 19.576], [-5.053, 10.309, 19.396], [-7.544, 12.785, 19.465], [-1.4, 1.447, 20.614], [-3.917, 3.961, 20.61], [-6.354, 6.516, 20.474], [-8.854, 8.996, 20.441], [-11.4, 11.452, 20.503], [1.128, 1.503, 21.406], [-1.358, 3.952, 21.319], [-3.824, 6.496, 21.303], [-6.294, 9.028, 21.073], [-8.895, 11.501, 21.161]]}, "structure_relaxed_in_r2scan": {"lattice_angstrom": [[4.156, 4.156, 0.0], [-12.467, 12.467, 0.0], [-4.494, 0.781, 36.768]], "species": ["Pt", "Pt", "Pt", "Pt", "Pt", "Ge", "Ge", "Ge", "Ge", "Ge", "Ge", "Ge", "Ge", "Ge", "Ge", "Pt", "Pt", "Pt", "Pt", "Pt", "Pt", "Pt", "Pt", "Pt", "Pt", "In", "In", "In", "In", "In", "Pt", "In", "As", "As", "As", "As", "As", "As", "Al", "Al", "Al", "Al", "Al", "Al", "As", "As", "As", "As", "As", "As", "As", "In", "In", "In", "In", "In", "In", "As", "As", "As", "As", "As", "As", "Al", "Al", "Al", "Al", "Al", "Al", "As", "As", "As", "As", "As", "As", "In", "In", "In", "In", "In", "In", "As", "As", "As", "As", "As", "As", "Al", "Al", "Al", "Al", "Al", "Al", "As", "As", "As", "As", "As", "As", "In", "In", "In", "In", "In", "In", "As", "As", "As", "As", "As", "Pt", "Al", "Al", "As", "Al", "In", "Al", "Al", "Al", "Pt", "Pt", "Pt", "Pt", "Pt", "Pt", "Pt", "Pt", "Pt", "Pt", "Ge", "Ge", "Ge", "Ge", "Ge", "Ge", "Ge", "Ge", "Ge", "Ge", "Pt", "Pt", "Pt", "Pt", "Pt", "Pt", "Pt", "Pt", "Pt", "Pt", "Ge", "Ge", "Ge", "Ge", "Ge", "Ge", "Ge", "Ge", "Ge", "Ge", "Pt", "Pt", "Pt", "Pt", "Pt", "Pt", "Pt", "Pt", "Pt", "Pt", "Ge", "Ge", "Ge", "Ge", "Ge", "Ge", "Ge", "Ge", "Ge", "Ge", "Pt", "Pt", "Pt", "Pt", "Pt"], "cartesian_positions_angstrom": [[-6.464, 8.592, -14.999], [-8.851, 11.126, -14.895], [1.03, 1.139, -14.904], [-1.511, 3.744, -14.919], [-3.874, 6.184, -14.978], [0.212, 7.839, -14.18], [-2.313, 10.278, -14.198], [-4.817, 12.751, -14.111], [-7.336, 15.193, -13.984], [2.573, 5.184, -14.048], [-5.21, 9.95, -13.313], [-3.06, 7.19, -12.905], [2.248, 2.219, -13.028], [-0.136, 4.976, -13.096], [-7.527, 12.352, -12.939], [-7.586, 9.845, -12.522], [-0.33, 2.543, -12.643], [-9.982, 12.264, -12.49], [-5.453, 7.578, -12.426], [-2.583, 4.782, -12.189], [-0.764, 7.133, -12.03], [-3.21, 9.477, -12.03], [-5.381, 11.88, -11.771], [1.882, 4.237, -11.72], [-8.078, 14.456, -11.626], [-2.294, 2.58, -10.6], [0.384, 0.545, -11.016], [-9.682, 10.263, -10.686], [-5.005, 5.413, -10.841], [-6.675, 8.722, -10.228], [-4.081, 8.618, -9.535], [-2.023, 6.196, -9.838], [-4.438, 11.03, -9.479], [1.886, 3.382, -9.326], [-8.478, 14.545, -8.954], [0.184, 6.263, -8.486], [-8.165, 10.447, -8.594], [-4.245, 6.159, -8.457], [-4.297, 12.526, -7.377], [-8.374, 12.535, -7.344], [0.05, 8.253, -7.094], [-4.243, 8.306, -7.177], [0.042, -0.085, -7.354], [0.173, 4.129, -7.236], [-0.175, 2.059, -8.656], [-6.304, 12.478, -5.944], [-10.396, 12.468, -5.939], [-2.118, 8.325, -5.892], [-6.355, 8.311, -5.935], [2.194, 4.134, -5.864], [-1.976, 4.161, -5.883], [-6.233, 10.389, -4.298], [-6.233, 14.545, -4.298], [-2.078, 6.233, -4.298], [-6.233, 6.233, -4.298], [2.078, 2.078, -4.298], [2.078, 6.233, -4.298], [-4.156, 10.389, -2.695], [-8.311, 10.389, -2.695], [0.0, 6.233, -2.695], [-4.156, 6.233, -2.695], [-8.311, 14.545, -2.695], [0.0, 2.078, -2.695], [-4.156, 12.467, -1.348], [-8.311, 12.467, -1.348], [0.0, 8.311, -1.348], [-4.156, 8.311, -1.348], [0.0, 0.0, -1.348], [0.0, 4.156, -1.348], [-6.233, 12.467, 0.0], [-10.389, 12.467, 0.0], [-2.078, 8.311, 0.0], [-6.233, 8.311, 0.0], [2.078, 4.156, 0.0], [-2.078, 4.156, 0.0], [-6.233, 10.389, 1.603], [-6.233, 14.545, 1.603], [-2.078, 6.233, 1.603], [-6.233, 6.233, 1.603], [2.078, 2.078, 1.603], [2.078, 6.233, 1.603], [-4.156, 10.389, 3.206], [-8.311, 10.389, 3.206], [0.0, 6.233, 3.206], [-4.156, 6.233, 3.206], [-8.311, 14.545, 3.206], [0.0, 2.078, 3.206], [-4.156, 12.467, 4.554], [-8.311, 12.467, 4.554], [0.0, 8.311, 4.554], [-4.156, 8.311, 4.554], [0.0, 0.0, 4.554], [0.0, 4.156, 4.554], [-6.251, 12.386, 5.919], [-10.372, 12.409, 5.844], [-2.076, 8.316, 5.905], [-6.257, 8.377, 5.894], [2.088, 4.13, 5.907], [-2.074, 4.137, 5.952], [-7.068, 10.364, 7.483], [-2.174, 10.441, 7.438], [-10.093, 14.453, 7.426], [-2.031, 6.256, 7.52], [2.076, 6.18, 7.552], [-9.968, 10.333, 7.469], [0.235, 1.935, 8.905], [-4.197, 6.469, 8.958], [-8.006, 14.694, 9.05], [-0.03, 6.09, 9.313], [-3.911, 10.784, 9.48], [-6.368, 10.471, 10.044], [-4.556, 8.523, 10.218], [0.569, 3.886, 10.317], [-8.955, 10.435, 10.464], [-7.643, 12.677, 10.37], [-2.348, 2.998, 11.021], [0.364, 0.625, 10.987], [-7.174, 8.289, 11.068], [-4.59, 5.647, 11.231], [-2.931, 9.735, 11.812], [-0.712, 7.355, 11.901], [-8.097, 14.836, 11.746], [-5.515, 12.477, 11.839], [2.23, 4.54, 12.041], [-9.884, 12.355, 12.05], [-5.216, 7.781, 12.548], [-0.193, 2.829, 12.542], [-2.57, 5.168, 12.61], [-7.622, 10.303, 12.678], [-10.306, 14.651, 12.817], [-2.737, 7.667, 13.162], [-0.034, 5.283, 13.24], [-5.075, 10.335, 13.161], [-7.581, 12.829, 13.264], [-11.347, 11.531, 14.046], [0.229, 8.099, 14.201], [-2.271, 10.56, 14.195], [-8.918, 8.945, 14.232], [-1.428, 1.434, 14.3], [-8.889, 11.496, 14.979], [-3.877, 6.5, 15.013], [-6.364, 9.052, 14.97], [1.12, 1.638, 15.001], [-1.332, 3.953, 15.038], [3.35, 3.618, 15.668], [0.689, 6.137, 15.691], [-1.771, 8.56, 15.618], [-4.245, 11.088, 15.626], [-6.806, 13.638, 15.595], [0.734, 3.621, 16.391], [-1.835, 6.012, 16.379], [-4.335, 8.552, 16.343], [-6.808, 11.078, 16.338], [-9.326, 13.571, 16.322], [0.34, 0.776, 17.38], [-2.128, 3.229, 17.386], [-4.638, 5.697, 17.363], [-7.128, 8.238, 17.329], [-9.651, 10.758, 17.32], [1.962, 4.861, 18.112], [-0.559, 7.322, 18.098], [-3.004, 9.822, 18.03], [-5.522, 12.357, 18.015], [-8.017, 14.825, 18.075], [-0.123, 2.774, 18.844], [-2.618, 5.228, 18.814], [-5.084, 7.77, 18.741], [-7.618, 10.285, 18.726], [-10.103, 12.784, 18.756], [2.419, 2.822, 19.541], [-0.092, 5.292, 19.529], [-2.566, 7.82, 19.509], [-5.048, 10.323, 19.41], [-7.544, 12.797, 19.44], [-1.414, 1.468, 20.536], [-3.917, 3.976, 20.534], [-6.361, 6.516, 20.438], [-8.865, 8.994, 20.444], [-11.386, 11.464, 20.437], [1.12, 1.56, 21.314], [-1.334, 3.991, 21.296], [-3.838, 6.518, 21.21], [-6.3, 9.084, 21.134], [-8.878, 11.537, 21.15]]}}], "notes_on_the_results": {"notes": ["at electron barriers under 0.08 eV the Fermi level is inside r²SCAN's own conduction band, whose electrons may hold the barrier up", "in 1 of its 4 cells the two crystals have mixed, so the interface isn't abrupt: the barrier there is that of the mixed layer found, and not of the contact's own crystal and face, and the interface energy includes the heat of that reaction, as far as this thin cell and short search let it go", "the search could add or remove atoms at the chemical potentials given, as if from a reservoir, and the interface energy includes what that gained; had the two crystals been their only source, with pure elements left over or the alloy's proportions shifted, the same cells would give 1.24 J/m², or less if those elements reacted in turn", "along (001) this ordered alloy is a stack of pure planes, and the search tried only three of each face's four endings, so which parent compound's layer meets the contact, and a surplus of up to a plane, may come from that limit or from only a slight preference"]}, "run_times": ["structure search with the learned potential PET-MAD, 6 runs (123 to 216 atoms): 579 to 1,126 s each on 16 vCPUs (AMD EPYC).", "r²SCAN relaxation in our DFT code (203 atoms): 339 s on 60 vCPUs (Intel Xeon).", "r²SCAN single point in our DFT code (203 atoms): 496 s on 60 vCPUs (AMD EPYC).", "r²SCAN relaxation in our DFT code, 3 runs (123 to 184 atoms): 99 to 947 s each on 16 vCPUs (AMD EPYC).", "r²SCAN single point in our DFT code, 2 runs (123 to 124 atoms): 98 to 259 s each on 16 vCPUs (AMD EPYC).", "r²SCAN single point in our DFT code (184 atoms): 118 s on 60 vCPUs (AMD EPYC)."]}